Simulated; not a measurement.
{"formula": "NbNiGe", "space_group": "Pnma", "property": "relaxed structure and formation energy", "method": {"name": "r²SCAN", "program": "dft", "known_error": "On alloys and other crystals with few anions or none in our tests, it missed measured formation enthalpies by 0.05 eV per atom and volumes by 1.5% on average."}, "notes": ["A learned potential took the relaxation's first steps, and DFT finished it. No distortion of lower symmetry was looked for, except any that an order of spins or orbitals brings, so the crystal may be unstable against one.", "The hull is built from a list of measured and predicted phases of these elements, in the same method. Most of those were relaxed by a learned potential and then loosely by DFT, which in a few left the potential's cell as it was.", "In our tests the cohesive energies of 22 transition metals missed by 0.4 eV per atom on average, and a compound carries its elements' errors in proportion.", "The states at the Fermi level are averaged over about 0.1 eV.", "The formation energy is relative to bcc Nb, ferromagnetic fcc Ni and diamond Ge."], "structure": {"cell": {"a": 6.295, "b": 3.756, "c": 7.173}, "sites": [["Nb", "4c", 0.0168, 0.25, 0.1769], ["Ni", "4c", 0.1591, 0.25, 0.5704], ["Ge", "4c", 0.2825, 0.25, 0.8847]], "relaxed_in": "r²SCAN", "before_relaxation": {"source": "a calculated one from the Materials Project", "space_group": "Pnma", "cell": {"a": 6.314, "b": 3.758, "c": 7.191}, "sites": [["Nb", "4c", 0.0172, 0.25, 0.176], ["Ni", "4c", 0.1584, 0.25, 0.5699], ["Ge", "4c", 0.2826, 0.25, 0.8839]]}}, "values": {"formation_energy_eV_per_atom": -0.529, "energy_above_hull_meV_per_atom": 0, "cohesive_energy_eV_per_atom": 5.52, "band_gap_eV": 0.0, "states_at_fermi_level_per_eV_per_atom": 0.55, "unenhanced_sommerfeld_coefficient_mJ_per_K2_per_mol_of_atoms": 1.29, "density_g_per_cm3": 8.78, "volume_Å3_per_atom": 14.13, "magnetic_order": "none", "dimensions_of_bonding": 3, "is_polar": false, "nearest_neighbours_Å": {"Ni–Ge": 2.33, "Nb–Ge": 2.68}, "neighbours": {"Nb": "5 Ge (1 at 2.68, 2 at 2.70 and 2 at 2.71 Å), 6 Ni at 2.84 to 2.96 Å and 4 Nb (2 at 3.16 and 2 at 3.32 Å)", "Ni": "4 Ge (2 at 2.33, 1 at 2.38 and 1 at 2.39 Å), 6 Nb at 2.84 to 2.96 Å and 2 Ni at 2.93 Å [distorted cuboctahedron]", "Ge": "4 Ni (2 at 2.33, 1 at 2.38 and 1 at 2.39 Å) and 5 Nb (1 at 2.68, 2 at 2.70 and 2 at 2.71 Å)"}, "shortest_distances_of_other_pairs_Å": {"Ge–Ge": 3.69}, "lowest_mixture_of_other_formulas": [{"formula": "Nb6Ni16Ge7", "space_group": "Fm-3m", "share_of_atoms": 0.46, "formation_energy_eV_per_atom": -0.384, "structure_is_from": "the Materials Project"}, {"formula": "Nb5Ge3", "space_group": "I4/mcm", "share_of_atoms": 0.381, "formation_energy_eV_per_atom": -0.555, "structure_is_from": "Alexandria"}, {"formula": "NiGe", "space_group": "Pnma", "share_of_atoms": 0.159, "formation_energy_eV_per_atom": -0.263, "structure_is_from": "the Materials Project"}], "energy_above_that_mixture_meV_per_atom": -99}, "notes_on_the_results": {"notes": ["Learned potentials relaxed some other structures of this formula and put them higher, and DFT didn't calculate them. The nearest is in space group P-62m, and is estimated to lie about 80 meV per atom higher.", "The relaxed crystal is itself among the listed phases, one from the Materials Project, and the Materials Project or the COD lists a sample in its space group.", "No lower state came from starting with parallel or opposed spins."]}, "run_times": {"relaxation_and_ground_state": ["r²SCAN single point, 8 runs (12 atoms): from 19 s (200 k-points, light settings) to 5.1 min (200 k-points, spin-polarised, light settings) on 4 vCPUs, summing to 15 min.", "r²SCAN single point, 4 runs: from 17 s (12 atoms, 540 k-points) to 81 s (24 atoms, 96 k-points, spin-polarised, light settings) on 16 vCPUs, summing to 3.4 min.", "r²SCAN relaxation (12 atoms, 224 k-points, 7 steps): 74 s on 16 vCPUs (Intel Xeon).", "r²SCAN single point with band energies (12 atoms, 270 k-points, bands at 246 k-points): 21 s on 16 vCPUs (Intel Xeon).", "Together these used 2.4 vCPU-hours."]}}